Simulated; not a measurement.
{"property": "hyperfine couplings of a paramagnetic defect, as ESR and ENDOR would see them", "host": "crystalline InGaZnO₄, with Ga and Zn ordered in rows", "formula": "InGaZnO4", "defect": "a vacancy of O next to a vacancy of Zn", "symbol": "v_O–v_Zn", "charge": 1, "spin_S": "1/2", "lies_on": "site 1 of O's 4 kinds (2 Ga and 2 Zn at a mean 1.99 Å in the crystal)", "method": "Every coupling is calculated by DFT, and not measured, in the plane-wave PAW program VASP 6.6.1 (a patched build), with the tensors as in Szász, Hornos, Marsman and Gali (Phys. Rev. B 88, 075202). Each is under its method's name: the screened hybrid HSE06; DD-PBE0, an unscreened hybrid with a share of 1/ε∞ = 0.247 of exact exchange (with ε∞ from r²SCAN in our DFT code); the meta-GGA r²SCAN; or the GGA PBEsol. With less exact exchange a trapped carrier tends to spread further. The cell has 168 sites, on r²SCAN's lattice from our DFT code, with the Γ point alone, a cutoff of 405 eV and the PAW files Ga_d_GW, In_d, O and Zn_GW. The starting structure and the spin came from an earlier search over sites, shapes and spins, in r²SCAN and HSE06 in our DFT code. HSE06 relaxed it at that spin, aiming at forces under 0.05 eV/Å. Each method was then made self-consistent at that one structure and spin, from HSE06's orbitals. The contact term includes VASP's perturbative term for the core's polarisation at O, which VASP finds with a GGA's potential in every method. It leaves out the frozen core's polarisation at Ga, In and Zn. The calculation is scalar-relativistic, with no spin–orbit coupling, and so has no g shift and no orbital term. It has no vibrations either. Nuclear spins, moments and abundances are from EasySpin's table, after Stone (IAEA INDC(NDS)-0658 and 0650). For Zn the quadrupole moment is from Stone's later table (INDC(NDS)-0833).", "lab_check": "For nuclei other than transition-metal guests' own, the method passed its check against 73 measured couplings of 45 centres: HSE06's median error in a coupling's size was 7%, with 65 within 30%. DD-PBE0's was 7%, r²SCAN's 10% and PBEsol's 19%. HSE06's median error in 16 measured quadrupole couplings' sizes was 8%, and 58 of 71 centres had the point group of their source's model. Signs weren't checked, and many of the measured values were read from abstracts or from others' tables. Another 8 measured centres have no finished calculation.", "known_error": "In tests in HSE06 on a few centres, the largest coupling of the atom with the most spin changed by up to 7% in a cell twice as large (5 centres, in SiC, AlN, Si₃N₄ and HfO₂), by up to 3% with a higher cutoff and finer grids (9 centres), and by under 1% when relaxed further (10). In the first two of those tests, weaker couplings changed by up to 11% and 6%. All of those were at the Γ point. For five more centres in smaller cells of InGaZnO₄, In₂O₃ and ZnO, three of them at a mean-value point, the higher cutoff and finer grids changed none by over 4%. In narrower gaps the spin reaches further, and the errors are larger: for Se⁺ in Si, in PBEsol, 512 sites on a mesh changed the nearest Si's coupling by about 20%, and a weaker one by over a factor of two. Each PAW file was tested on a few small radicals or free ions, against all-electron X2C in PySCF in the same functional, with the coupling's operator by our own code. Each isotope below has VASP's error in a for the worst test with s-like spin, and for the worst with pure p or d spin, whose a comes from polarisation alone, where there was such a test. Those errors are percentages of the all-electron HSE06 value, and a positive one lies on the side away from zero. With p or d spin, much of r²SCAN's and PBEsol's difference from HSE06 in a is this error in the core's treatment, so b and the atoms' spins compare the functionals more fairly. The field gradients weren't tested in that way. Quadrupole couplings of B, Zn, Ga, Ge and In may be somewhat off. Searching 61 defects again, with three times the random moves, found a lower state at 7 of their 183 stable charges (4%).", "definitions": "Couplings are for H = S·A·I, with the state's whole spin S, and include the sign of the isotope's magnetic moment. The isotropic part a is the contact term. The axial part b is half of the dipolar principal value of largest size, so an axial tensor has a + 2b along its axis and a − b across it. At g = 2, 28.0 MHz splits a line by 1 mT. Vzz is the electric field gradient's principal value of largest size, and η is |Vxx − Vyy|/|Vzz|. In the methods other than HSE06, b and Vzz are from the principal values whose axes lie nearest to HSE06's. An atom's spin is the net spin, in electrons, of all the space that is nearer to it than to any other atom, so a vacancy's is shared among its neighbours. The parts by angular momentum are those within its PAW sphere, which misses much of a diffuse orbital and can take in some of a neighbour's. Places are in Å from the defect's middle. They and the axes are in the Cartesian frame of the primitive cell below. A small v is a vacancy.", "structure_in_HSE06": {"in_words": "A 5-fold site of Zn is empty. A 4-fold site of O is empty. The two empty sites are 1.98 Å apart.", "atoms_as_element_x_y_z_spin": ["O -0.07 -1.00 -2.15 0.82", "O 1.75 -1.91 0.24 0.02", "O -1.82 -2.02 0.08 0.04", "Ga 1.89 2.03 -0.10 0.00", "Zn -1.90 1.98 -0.17 0.00", "O 1.45 1.80 1.78 0.00", "Ga -0.02 0.91 2.52 0.00", "O 0.05 -0.87 2.17 0.00", "O -1.52 1.87 1.93 0.00", "O 1.56 1.86 -1.92 0.00", "O -1.68 1.85 -2.09 0.00"]}, "spin_on_all_atoms_by_element": {"HSE06": {"Ga": 0.0, "In": -0.02, "O": 1.02, "Zn": 0.0}, "DD-PBE0": {"Ga": 0.0, "In": -0.02, "O": 1.02, "Zn": 0.0}, "r²SCAN": {"Ga": -0.01, "In": -0.02, "O": 1.0, "Zn": 0.03}, "PBEsol": {"Ga": -0.01, "In": -0.01, "O": 0.97, "Zn": 0.05}}, "isotopes": {"¹⁷O": {"I": "5/2", "γ/2π_MHz/T": -5.774, "Q_barn": -0.0256, "natural_abundance_percent": 0.038, "tests_on_radicals": {"with s-like spin": {"all_electron_a_in_HSE06_MHz": -275, "VASP's_error_percent": {"HSE06": 3, "r²SCAN": 15, "PBEsol": 6}}, "with pure p spin": {"all_electron_a_in_HSE06_MHz": -58.8, "VASP's_error_percent": {"HSE06": 5, "r²SCAN": 69, "PBEsol": 19}}, "VASP's_error_in_b_in_HSE06_percent": 2}}, "¹¹⁵In": {"I": "9/2", "γ/2π_MHz/T": 9.386, "Q_barn": 0.77, "natural_abundance_percent": 95.71, "tests_on_radicals": {"with s-like spin": {"all_electron_a_in_HSE06_MHz": 3007, "VASP's_error_percent": {"HSE06": -3, "r²SCAN": 0, "PBEsol": 1}}, "with pure p spin": {"all_electron_a_in_HSE06_MHz": -489, "VASP's_error_percent": {"HSE06": -3, "r²SCAN": 2, "PBEsol": -2}}, "VASP's_error_in_b_in_HSE06_percent": 0}}, "⁶⁹Ga": {"I": "3/2", "γ/2π_MHz/T": 10.248, "Q_barn": 0.171, "natural_abundance_percent": 60.108, "tests_on_radicals": {"with s-like spin": {"all_electron_a_in_HSE06_MHz": 1783, "VASP's_error_percent": {"HSE06": -1, "r²SCAN": -3, "PBEsol": 0}}, "with pure p spin": {"all_electron_a_in_HSE06_MHz": -310, "VASP's_error_percent": {"HSE06": 22, "r²SCAN": 31, "PBEsol": 5}}, "VASP's_error_in_b_in_HSE06_percent": -2}}, "⁶⁷Zn": {"I": "5/2", "γ/2π_MHz/T": 2.669, "Q_barn": 0.122, "natural_abundance_percent": 4.1, "tests_on_radicals": {"with s-like spin": {"all_electron_a_in_HSE06_MHz": 577, "VASP's_error_percent": {"HSE06": -2, "r²SCAN": -1, "PBEsol": 0}}, "VASP's_error_in_b_in_HSE06_percent": 3}}}, "about_the_shells": "No symmetry was imposed on the runs. The approximate point group has those of the crystal's operations that keep the nearby atoms within 0.07 Å (0.2 Å in a flexible network, if its bonds match), and the main spins and their couplings within 15%, in HSE06 or on a mesh if one was run. Spins and tensors are averaged over it, since the supercell and its k-point often have less symmetry than the defect. Where they split like nuclei by more than that, the group found is too low. A shell is the nuclei of one element that lie about as far from the defect's middle and whose principal values match within about 5% of the largest, by symmetry or by chance. Its values are their mean, and its place, neighbours and axis are those of one of them. Only the defect's own atoms, those with the most spin and the most strongly coupled are given, and none that lies nearly as close to the defect's image in the next cell. The values are for one frozen structure, whose spin can be gathered on fewer atoms than ESR finds. A real centre that hops or tunnels between like distortions shows their average, and one on another of the host's sites may differ.", "approximate_point_group": "C1", "shells": [{"nucleus": "¹⁷O", "count": 1, "role": "the one with the most spin in HSE06", "place_Å": "-0.07 -1.00 -2.15", "neighbours": "3 In at 2.21 to 2.22 Å", "spin_on_each_atom": {"HSE06": 0.824, "DD-PBE0": 0.827, "r²SCAN": 0.62, "PBEsol": 0.463}, "spin_in_its_sphere_in_HSE06": {"s": 0.012, "p": 0.664}, "isotropic_a_MHz": {"HSE06": -49.1, "DD-PBE0": -48.7, "r²SCAN": -82.0, "PBEsol": -19.9}, "core's_part_of_a_in_HSE06_MHz": 105, "axial_b_MHz": {"HSE06": -121, "DD-PBE0": -122, "r²SCAN": -92.7, "PBEsol": -66.7}, "principal_values_in_HSE06_MHz": [-292, 72.3, 71.9], "axis_of_b_in_HSE06": "-0.12 -0.14 0.98", "quadrupole_coupling_eQVzz/h_MHz": {"HSE06": -13.6, "DD-PBE0": -13.7, "r²SCAN": -9.2, "PBEsol": -5.54}, "η_in_HSE06": 0.02}, {"nucleus": "¹¹⁵In", "count": 1, "place_Å": "-0.06 0.98 -3.17", "from_the_nearest_atom_with_the_most_spin_Å": 2.22, "neighbours": "6 O at 2.12 to 2.23 Å", "spin_on_each_atom": {"HSE06": -0.005, "DD-PBE0": -0.005, "r²SCAN": -0.004, "PBEsol": -0.001}, "spin_in_its_sphere_in_HSE06": {"s": -0.008, "p": -0.006, "d": 0.006}, "isotropic_a_MHz": {"HSE06": -205, "DD-PBE0": -202, "r²SCAN": -213, "PBEsol": -142}, "axial_b_MHz": {"HSE06": 2.75, "DD-PBE0": 2.8, "r²SCAN": 1.89, "PBEsol": 1.97}, "principal_values_in_HSE06_MHz": [-209, -207, -200], "axis_of_b_in_HSE06": "0.27 0.75 -0.60", "quadrupole_coupling_eQVzz/h_MHz": {"HSE06": 178, "DD-PBE0": 178, "r²SCAN": 169, "PBEsol": 174}, "η_in_HSE06": 0.71}, {"nucleus": "¹¹⁵In", "count": 1, "place_Å": "1.67 -1.97 -3.13", "from_the_nearest_atom_with_the_most_spin_Å": 2.22, "neighbours": "6 O at 2.13 to 2.23 Å", "spin_on_each_atom": {"HSE06": -0.006, "DD-PBE0": -0.006, "r²SCAN": -0.006, "PBEsol": -0.004}, "spin_in_its_sphere_in_HSE06": {"s": -0.006, "p": -0.006, "d": 0.003}, "isotropic_a_MHz": {"HSE06": -164, "DD-PBE0": -161, "r²SCAN": -162, "PBEsol": -121}, "axial_b_MHz": {"HSE06": 1.15, "DD-PBE0": 1.16, "r²SCAN": 1.17, "PBEsol": 0.87}, "principal_values_in_HSE06_MHz": [-166, -164, -161], "quadrupole_coupling_eQVzz/h_MHz": {"HSE06": 191, "DD-PBE0": 191, "r²SCAN": 184, "PBEsol": 191}, "η_in_HSE06": 0.61}, {"nucleus": "¹¹⁵In", "count": 1, "place_Å": "-1.75 -1.98 -3.18", "from_the_nearest_atom_with_the_most_spin_Å": 2.21, "neighbours": "6 O at 2.13 to 2.21 Å", "spin_on_each_atom": {"HSE06": -0.006, "DD-PBE0": -0.006, "r²SCAN": -0.006, "PBEsol": -0.004}, "spin_in_its_sphere_in_HSE06": {"s": -0.005, "p": -0.006, "d": 0.001}, "isotropic_a_MHz": {"HSE06": -125, "DD-PBE0": -122, "r²SCAN": -126, "PBEsol": -105}, "axial_b_MHz": {"HSE06": -1.3, "DD-PBE0": -1.27, "r²SCAN": -1.55, "PBEsol": -0.94}, "principal_values_in_HSE06_MHz": [-127, -124, -123], "axis_of_b_in_HSE06": "0.72 0.43 0.55", "quadrupole_coupling_eQVzz/h_MHz": {"HSE06": 149, "DD-PBE0": 149, "r²SCAN": 144, "PBEsol": 150}, "η_in_HSE06": 0.27}, {"nucleus": "¹⁷O", "count": 1, "place_Å": "1.59 -0.03 -4.08", "from_the_nearest_atom_with_the_most_spin_Å": 2.73, "neighbours": "1 Zn at 2.03 Å and 3 In at 2.13 to 2.17 Å", "spin_on_each_atom": {"HSE06": 0.064, "DD-PBE0": 0.064, "r²SCAN": 0.07, "PBEsol": 0.066}, "spin_in_its_sphere_in_HSE06": {"s": 0.001, "p": 0.06}, "isotropic_a_MHz": {"HSE06": -4.39, "DD-PBE0": -4.39, "r²SCAN": -4.32, "PBEsol": 0.64}, "core's_part_of_a_in_HSE06_MHz": 10.1, "axial_b_MHz": {"HSE06": -11.9, "DD-PBE0": -11.8, "r²SCAN": -12.4, "PBEsol": -11.1}, "principal_values_in_HSE06_MHz": [-28.1, 7.58, 7.38], "axis_of_b_in_HSE06": "0.68 0.35 -0.64", "quadrupole_coupling_eQVzz/h_MHz": {"HSE06": -1.18, "DD-PBE0": -1.18, "r²SCAN": -1.0, "PBEsol": -0.74}, "η_in_HSE06": 0.88}, {"nucleus": "¹⁷O", "count": 1, "place_Å": "-1.82 -2.02 0.08", "from_the_nearest_atom_with_the_most_spin_Å": 3.01, "neighbours": "2 Ga at 1.84 Å and 1 Zn at 2.20 Å", "spin_on_each_atom": {"HSE06": 0.043, "DD-PBE0": 0.042, "r²SCAN": 0.103, "PBEsol": 0.12}, "spin_in_its_sphere_in_HSE06": {"s": 0.001, "p": 0.04}, "isotropic_a_MHz": {"HSE06": -8.33, "DD-PBE0": -8.36, "r²SCAN": -12.7, "PBEsol": -6.06}, "core's_part_of_a_in_HSE06_MHz": 6.54, "axial_b_MHz": {"HSE06": -7.82, "DD-PBE0": -7.66, "r²SCAN": -17.1, "PBEsol": -18.9}, "principal_values_in_HSE06_MHz": [-24.0, -0.52, -0.5], "axis_of_b_in_HSE06": "-0.59 -0.37 0.71", "quadrupole_coupling_eQVzz/h_MHz": {"HSE06": -4.68, "DD-PBE0": -4.69, "r²SCAN": -3.94, "PBEsol": -3.83}, "η_in_HSE06": 0.51}, {"nucleus": "⁶⁹Ga", "count": 1, "place_Å": "-1.72 -3.84 -0.16", "from_the_nearest_atom_with_the_most_spin_Å": 3.84, "neighbours": "4 O at 1.84 to 1.96 Å", "spin_on_each_atom": {"HSE06": -0.001, "DD-PBE0": -0.001, "r²SCAN": -0.002, "PBEsol": -0.001}, "isotropic_a_MHz": {"HSE06": -8.99, "DD-PBE0": -8.82, "r²SCAN": -18.9, "PBEsol": -19.9}, "axial_b_MHz": {"HSE06": 0.23, "DD-PBE0": 0.23, "r²SCAN": 0.15, "PBEsol": 0.09}, "principal_values_in_HSE06_MHz": [-9.39, -9.05, -8.54], "axis_of_b_in_HSE06": "0.35 0.81 -0.47", "quadrupole_coupling_eQVzz/h_MHz": {"HSE06": 20.6, "DD-PBE0": 20.6, "r²SCAN": 19.0, "PBEsol": 17.9}, "η_in_HSE06": 1.0}, {"nucleus": "⁶⁷Zn", "count": 1, "place_Å": "1.61 -0.02 -6.11", "from_the_nearest_atom_with_the_most_spin_Å": 4.41, "neighbours": "4 O at 1.96 to 2.03 Å", "spin_on_each_atom": {"HSE06": 0.002, "DD-PBE0": 0.002, "r²SCAN": 0.006, "PBEsol": 0.009}, "spin_in_its_sphere_in_HSE06": {"s": -0.001, "d": 0.003}, "isotropic_a_MHz": {"HSE06": -2.82, "DD-PBE0": -2.73, "r²SCAN": -5.0, "PBEsol": -4.3}, "axial_b_MHz": {"HSE06": 0.38, "DD-PBE0": 0.38, "r²SCAN": 0.86, "PBEsol": 1.09}, "principal_values_in_HSE06_MHz": [-3.51, -2.9, -2.06], "axis_of_b_in_HSE06": "0.03 0.01 1.00", "quadrupole_coupling_eQVzz/h_MHz": {"HSE06": 6.84, "DD-PBE0": 6.83, "r²SCAN": 6.77, "PBEsol": 6.48}, "η_in_HSE06": 0.15}], "agreement_between_methods": {"about": "Each is against HSE06. The overlap is 1 − Σ|s − s′|/Σ(|s| + |s′|) over all atoms, and is 1 where their spins are the same. The counts and the mean are over the shells above that have a principal value of 5 MHz or more in HSE06, and the mean is of the changes' sizes, in the principal value whose axis lies nearest to that of HSE06's largest. DD-PBE0 has nearly HSE06's share of exact exchange in this host, so their agreement is little test.", "DD-PBE0": {"overlap_of_the_atoms'_spins": 1.0, "shells_with_the_same_sign_of_a": "7 of 7", "same_strongest_shell": true, "mean_change_in_the_largest_principal_value_percent": 1}, "r²SCAN": {"overlap_of_the_atoms'_spins": 0.8, "shells_with_the_same_sign_of_a": "7 of 7", "same_strongest_shell": true, "mean_change_in_the_largest_principal_value_percent": 31}, "PBEsol": {"overlap_of_the_atoms'_spins": 0.64, "shells_with_the_same_sign_of_a": "6 of 7", "same_strongest_shell": true, "mean_change_in_the_largest_principal_value_percent": 49}}, "host_crystal": {"space_group": "P2/m", "primitive_cell_Å": ["6.6346 0.0248 0.0275", "-1.6479 2.8543 0.0000", "1.6985 0.9806 8.6074"], "supercell_matrix": [[-2, -3, 1], [0, 3, -1], [-1, -3, -1]], "nearest_image_Å": 13.2}, "run_times": ["a rough start in PBEsol or PBEsol+U, an HSE06 relaxation, and the couplings in HSE06 and then in the three other methods, in VASP (166 atoms): 7,934 s on 32 vCPUs (Intel Xeon)."]}